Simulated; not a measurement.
{"formula": "Ba2Sn", "space_group": "Pnma", "property": "relaxed structure and formation energy", "method": {"name": "r²SCAN", "program": "dft", "known_error": "On alloys and other crystals with few anions or none in our tests, it missed measured formation enthalpies by 0.05 eV per atom and volumes by 1.5% on average."}, "notes": ["A learned potential took the relaxation's first steps, and DFT finished it. No distortion of lower symmetry was looked for, except any that an order of spins or orbitals brings, so the crystal may be unstable against one.", "The values with spin–orbit coupling rest on a further run, with no atom moved. All the others leave it out.", "The hull is built from a list of measured and predicted phases of these elements, in the same method. Most of those were relaxed by a learned potential and then loosely by DFT, which in a few left the potential's cell as it was.", "A label such as Ba1 counts that element's sites, in the structure's order.", "The formation energy is relative to bcc Ba and grey Sn.", "Its two gaps alone don't show whether spin–orbit coupling has inverted the bands."], "caution": "Some of these results are doubtful; see the notes after them.", "values": {"formation_energy_eV_per_atom": -0.769, "energy_above_hull_meV_per_atom": 0, "cohesive_energy_eV_per_atom": 3.21, "band_gap_eV": 0.25, "gap_is_direct": true, "least_direct_gap_eV": 0.25, "density_g_per_cm3": 4.9, "volume_Å3_per_atom": 44.41, "magnetic_order": "none", "formation_energy_with_spin_orbit_eV_per_atom": -0.771, "band_gap_with_spin_orbit_eV": 0.25, "least_direct_gap_with_spin_orbit_eV": 0.25, "dimensions_of_bonding": 3, "is_polar": false, "nearest_neighbours_Å": {"Ba–Sn": 3.49}, "neighbours": {"Ba1": "5 Sn (1 at 3.61, 2 at 3.78 and 2 at 4.20 Å) and 10 Ba at 4.13 to 4.75 Å", "Ba2": "4 Sn (1 at 3.49, 2 at 3.54 and 1 at 3.57 Å) and 8 Ba at 4.13 to 4.44 Å", "Sn": "9 Ba at 3.49 to 4.20 Å"}, "lowest_mixture_of_other_formulas": [{"formula": "Ba9Sn5", "space_group": "R3", "share_of_atoms": 0.667, "formation_energy_eV_per_atom": -0.755, "structure_is_by_analogy": true}, {"formula": "Ba5Sn2", "space_group": "C2/c", "share_of_atoms": 0.333, "formation_energy_eV_per_atom": -0.606, "structure_is_from": "Alexandria"}], "energy_above_that_mixture_meV_per_atom": -64}, "structure": {"cell": {"a": 8.816, "b": 5.674, "c": 10.655}, "sites": [["Ba", "4c", 0.02, 0.25, 0.1781], ["Ba", "4c", 0.1532, 0.25, 0.5796], ["Sn", "4c", 0.249, 0.25, 0.8976]], "relaxed_in": "r²SCAN", "before_relaxation": {"source": "a calculated one from the Materials Project", "space_group": "Pnma", "cell": {"a": 8.865, "b": 5.69, "c": 10.684}, "sites": [["Ba", "4c", 0.0207, 0.25, 0.1781], ["Ba", "4c", 0.1532, 0.25, 0.5798], ["Sn", "4c", 0.2495, 0.25, 0.8978]]}}, "notes_on_the_results": {"notes": ["With a gap as narrow as this crystal's, r²SCAN can put the wrong valley lowest, as it does in Ge.", "Another structure of this formula, one built by analogy with a form of Ca₂Sn, in space group Fm-3m, lies 44 meV per atom above the crystal.", "The relaxed crystal is itself among the listed phases, one from the Materials Project, and the Materials Project or the COD lists a sample in its space group.", "No moments survive from a start with parallel spins.", "The band gap is direct, at Γ.", "In r²SCAN, a gap as narrow as this crystal's is often half the real one, or less."]}, "run_times": {"relaxation_and_ground_state": ["r²SCAN single point, 4 runs (12 atoms, 24 k-points): from 5 s (light settings) to 29 s (spin-polarised) on 4 vCPUs (AMD EPYC), summing to 57 s.", "r²SCAN relaxation, 2 runs (12 atoms): 15 s (90 k-points, 2 steps) and 42 s (54 k-points, 6 steps) on 16 vCPUs (AMD EPYC).", "r²SCAN single point with band energies (12 atoms, 54 k-points, bands at 68 k-points): 27 s on 16 vCPUs (AMD EPYC).", "r²SCAN single point with band energies (12 atoms, 54 k-points, bands at 4 k-points): 11 s on 4 vCPUs (AMD EPYC).", "r²SCAN+SOC single point with band energies, 2 runs (12 atoms, 24 k-points): 1.7 min (bands at 11 k-points) and 5.4 min (with a search for the band edges) on 16 vCPUs (AMD EPYC).", "Together these used 2.4 vCPU-hours."]}}